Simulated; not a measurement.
{"formula": "BiMnCrO6", "space_group": "P4_2nm", "property": "relaxed structure and formation energy", "method": {"name": "r²SCAN+U (U = 1.7 eV on Mn and 1 eV on Cr)", "program": "dft", "known_error": "On oxides and halides with a U in our tests, it missed measured formation enthalpies by 0.03 eV per atom and volumes by 1% on average. Its competing phases and elements may have used any of our builds. Put on one zero, their energies agreed within 0.13 meV per atom in nine of ten, but about one magnetic run in fifty ended in another state."}, "notes": ["A learned potential took the relaxation's first steps, and DFT finished it. No distortion of lower symmetry was looked for, except any that an order of spins or orbitals brings, so the crystal may be unstable against one.", "The values with spin–orbit coupling rest on a further run, with no atom moved and the spins started along c. All the others leave it out. In our tests on four compounds of Pb, formation energies lay 0.12 eV per atom below measured enthalpies on average without the coupling, and 0.03 below with it.", "The hull is built from a list of measured and predicted phases of these elements, in the same method. Most of those were relaxed by a learned potential and then loosely by DFT, which in a few left the potential's cell as it was.", "The energies of the metals with a U, and of O₂, F₂ and Cl₂, each have a shift that is fitted to measured formation enthalpies.", "A label such as O1 counts that element's sites, in the structure's order.", "The formation energy is relative to rhombohedral Bi, Mn's fitted energy, Cr's fitted energy and O₂'s fitted energy.", "Our list of phases has no other structure of this formula, so none was compared.", "In our tests on oxides, the gap in r²SCAN with a U missed measured ones by 0.5 eV on average, and was about as often too wide as too narrow.", "r²SCAN+U can choose the wrong magnetic order, or give one to a crystal that really has none."], "caution": "Some of these results are doubtful; see the notes after them.", "structure": {"cell": {"a": 4.617, "c": 9.213}, "sites": [["Bi", "2a", 0, 0, 0], ["Mn", "2a", 0, 0, 0.3343], ["Cr", "2a", 0, 0, 0.6671], ["O", "4c", 0.1794, 0.1794, 0.4957], ["O", "4c", 0.1964, 0.1964, 0.18], ["O", "4c", 0.2059, 0.2059, 0.8256]], "relaxed_in": "r²SCAN+U (U = 1.7 eV on Mn and 1 eV on Cr)", "before_relaxation": {"source": "a calculated one from the Alexandria database", "space_group": "P4_2nm", "cell": {"a": 4.7, "c": 9.41}, "sites": [["Bi", "2a", 0, 0, 0], ["Mn", "2a", 0, 0, 0.3347], ["Cr", "2a", 0, 0, 0.6669], ["O", "4c", 0.1786, 0.1786, 0.4958], ["O", "4c", 0.1958, 0.1958, 0.1793], ["O", "4c", 0.205, 0.205, 0.8258]]}}, "values": {"formation_energy_eV_per_atom": -1.643, "energy_above_hull_meV_per_atom": 101, "band_gap_eV": 0.15, "gap_is_direct": true, "least_direct_gap_eV": 0.15, "density_g_per_cm3": 6.97, "volume_Å3_per_atom": 10.91, "magnetic_order": "antiferromagnetic", "kind_of_order_is_decided_in_this_method": true, "net_moment_μB_per_formula_unit": 0.0, "formation_energy_with_spin_orbit_eV_per_atom": -1.591, "band_gap_with_spin_orbit_eV": 0.18, "dimensions_of_bonding": 3, "is_polar": true, "nearest_neighbours_Å": {"Mn–O": 1.89, "Cr–O": 1.97, "Bi–O": 2.09}, "neighbours": {"Bi": "6 O (2 at 2.09 and 4 at 2.10 Å) [BiO₆ octahedron, angles 75 to 102°]", "Mn": "6 O (2 at 1.89, 2 at 1.91 and 2 at 1.92 Å) [MnO₆ octahedron, angles 76 to 100°]", "Cr": "6 O (2 at 1.97 and 4 at 1.99 Å) [CrO₆ octahedron, angles 73 to 101°]", "O1": "1 Mn at 1.89 Å, 1 Cr at 1.97 Å and 1 Bi at 2.09 Å", "O2": "1 Mn at 1.91 Å, 1 Cr at 1.99 Å and 1 Bi at 2.10 Å", "O3": "1 Mn at 1.92 Å, 1 Cr at 1.99 Å and 1 Bi at 2.10 Å"}, "shortest_distances_of_other_pairs_Å": {"Mn–Cr": 3.07, "Bi–Cr": 3.07, "Bi–Mn": 3.08}, "lowest_mixture_of_other_formulas": [{"formula": "Bi6Cr2O15", "space_group": "Ccc2", "share_of_atoms": 0.383, "formation_energy_eV_per_atom": -1.566, "structure_is_from": "the Materials Project"}, {"formula": "MnO2", "space_group": "P4_2/mnm", "share_of_atoms": 0.333, "formation_energy_eV_per_atom": -1.836, "structure_is_from": "the Materials Project"}, {"formula": "CrO2", "space_group": "P4_2/mnm", "share_of_atoms": 0.167, "formation_energy_eV_per_atom": -2.077, "structure_is_from": "the Materials Project"}, {"formula": "Bi2Cr4O15", "space_group": "P-1", "share_of_atoms": 0.117, "formation_energy_eV_per_atom": -1.592}], "energy_above_that_mixture_meV_per_atom": 101}, "notes_on_the_results": {"notes": ["Through its 6 O, Bi shares edges with 1 Mn and 1 Cr, and corners with 4 Mn and 4 Cr. Through its 6 O, Mn shares edges with 1 Bi and 1 Cr, and corners with 4 Bi and 4 Cr. Through its 6 O, Cr shares edges with 1 Bi and 1 Mn, and corners with 4 Bi and 4 Mn.", "Occupations of the d shells' natural orbitals, out of 1 for each spin, with U = 1 eV on Cr and 1.7 eV on Mn: Mn, majority 0.99 × 3, 0.48, 0.47 and minority 0.32, 0.31, 0.16, 0.14, 0.08; Cr, majority 0.97, 0.96, 0.95, 0.30 × 2 and minority 0.24, 0.23, 0.10 × 2, 0.06.", "The electrons with a U may settle in several states, and this is the lowest that a search found in this cell.", "The band gap is direct, at M.", "Spin–orbit coupling changes the gap by at most a third, and on average narrows the direct gaps by under a third of the least one, so the bands are taken not to be inverted by it."]}, "run_times": {"relaxation_and_ground_state": ["The learned potential PET-OMat, first guess at the structure, which DFT may not use (18 atoms): 13 s on 4 vCPUs (AMD EPYC).", "r²SCAN+U single point, 29 runs: from 18 s (18 atoms, 64 k-points, light settings) to 93 s (18 atoms, 75 k-points, spin-polarised) on 4 vCPUs (Intel Xeon), summing to 20 min.", "r²SCAN+U single point, 8 runs (spin-polarised): from 15 s (36 atoms, 36 k-points, light settings) to 54 s (36 atoms, 32 k-points, light settings) on 16 vCPUs (Intel Xeon), summing to 3.6 min.", "r²SCAN+U search for the lowest filling of the orbitals, 2 runs (18 atoms, spin-polarised, light settings): 30 s (18 k-points) and 87 s (16 k-points) on 4 vCPUs (Intel Xeon).", "r²SCAN+U relaxation, 3 runs (18 atoms, 100 k-points, spin-polarised): from 25 s to 32 s (both of those: 5 steps) on 16 vCPUs (Intel Xeon), summing to 85 s.", "r²SCAN+U single point with band energies, 2 runs (18 atoms, 192 k-points, spin-polarised): 23 s (bands at 4 k-points) and 45 s (bands at 103 k-points) on 16 vCPUs (Intel Xeon).", "r²SCAN+U single point with band energies (18 atoms, 64 k-points, bands at 15 k-points, spin-polarised): 42 s on 4 vCPUs (Intel Xeon).", "r²SCAN+U+SOC single point with band energies, 2 runs (18 atoms, 64 k-points): 25 s (bands at 15 k-points) and 44 s (with a search for the band edges over many further k-points) on 16 vCPUs (Intel Xeon).", "Together these used 3.4 vCPU-hours."]}}